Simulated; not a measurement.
{"formula": "MnCoIr6", "space_group": "P4/mmm", "property": "electric field gradients and quadrupole couplings", "method": {"name": "r²SCAN", "program": "our DFT code", "known_error": "These runs use our DFT code's usual PAW data, as the ground state did."}, "notes": ["The gradients are for atoms at rest. Vzz is the tensor's principal value of largest size. A coupling is the size of eQVzz/h, for the isotope's tabulated quadrupole moment Q (Stone, IAEA, INDC(NDS)-0833, 2021). A site's number counts its element's sites in the structure's order.", "Spin–orbit coupling is left out, which can move the gradients at and beside Ir. In our tests it moved some heavy elements' by next to nothing, and Bi's in Bi₂Se₃ by over half.", "The gradients are those of the magnetic state, whose order, uneven filling of the orbitals or slight distortion can give a site a gradient or an asymmetry that the structure's symmetry forbids. Where it makes a site's atoms differ, the largest is given. An NQR line leaves out the hyperfine field of that order, which would split it.", "The remaining notes are on the crystal's structure and ground state.", "r²SCAN puts the magnetic metals Cr, Fe and Co too low in energy beside many of their compounds, so one that has been made can seem unstable, most of all where that element is among its competing phases.", "r²SCAN can give a metal moments that are too large, or that the real one lacks, and can choose the wrong order."], "caution": "Some of these results are doubtful; see the notes after them.", "structure": {"cell": {"a": 5.383, "c": 3.793}, "sites": [["Mn", "1a", 0, 0, 0], ["Co", "1c", 0.5, 0.5, 0], ["Ir", "2f", 0, 0.5, 0], ["Ir", "4k", 0.2529, 0.2529, 0.5]], "relaxed_in": "r²SCAN", "starting_structure": "a calculated one from the Alexandria database"}, "values": {"sites": {"Mn": {"Vzz_1e21_V_per_m2": -0.49, "asymmetry": 0.0, "isotope": "55Mn", "quadrupole_coupling_size_MHz": 3.94, "highest_NQR_line_MHz": 1.18}, "Co": {"Vzz_1e21_V_per_m2": -0.31, "asymmetry": 0.0, "isotope": "59Co", "quadrupole_coupling_size_MHz": 3.18, "highest_NQR_line_MHz": 0.682}, "Ir1": {"Vzz_1e21_V_per_m2": -6.92, "asymmetry": 0.68, "Vzz_axis": "along c", "isotope": "191Ir", "quadrupole_coupling_size_MHz": 137, "highest_NQR_line_MHz": 73.3}, "Ir2": {"Vzz_1e21_V_per_m2": -6.43, "asymmetry": 0.2, "Vzz_axis": "at right angles to c", "isotope": "191Ir", "quadrupole_coupling_size_MHz": 127, "highest_NQR_line_MHz": 63.8}}}, "ground_state": {"method": "r²SCAN", "program": "our DFT code", "energy_above_hull_meV_per_atom": 35, "magnetic_order": "ferrimagnetic"}, "repeats": [{"of": "a calculation of field gradients", "report": ["Electric field gradients at Ir, by VASP in r²SCAN, for the crystal at rest. Vzz is the tensor's principal value of largest size, in 10²¹ V/m², and η its asymmetry. C_Q is the size of eQVzz/h, for ¹⁹¹Ir, which has spin 3/2 and Q = +816 mb. Every atom is held where it was in our DFT code's calculation of the field gradients.", "Ir1: Vzz = −9.88 along c and η = 0.54, so ¹⁹¹Ir has C_Q = 195 MHz and its NQR line at 102 MHz.", "Ir2: Vzz = −9.68 at right angles to c and η = 0.15, so ¹⁹¹Ir has C_Q = 191 MHz and its NQR line at 95.9 MHz.", "Of these sites Ir1 counts, since its gradient is the largest.", "Vzz at other sites: Mn −0.45, Co −0.27.", "Spin–orbit coupling is left out, which can move the gradients at and beside Ir.", "The number of sites follows from the structure, which the repeat holds, so it isn't checked.", "In our repeats of about 150 crystals, VASP's gradients of over 10²¹ V/m² at Os to Hg differed in size from those of our DFT code by a median 19%, and were the larger four times in five."]}], "notes_on_the_results": {"notes": ["By Löwdin's projections in our DFT code, Ir1's d orbitals hold 7.93 electrons, and dxy + dx²−y² − (dxz + dyz)/2 − dz² is +0.09, with z along the axis of Vzz; Ir2's d orbitals hold 7.93 electrons, and dxy + dx²−y² − (dxz + dyz)/2 − dz² is +0.09, with z along the axis of Vzz. These counts move charge from anions to cations, so they compare only between sites with like neighbours, and to about 0.03 electron. A positive imbalance makes Vzz more positive, but uneven p orbitals, which aren't counted, often outweigh it.", "The gradient at Ir1 and Ir2 is less sure than the known error says.", "At Mn and Co, a coarser mesh of k-points may change the gradient by up to a quarter, or by 0.04 × 10²¹ V/m² where it is small."]}, "run_times": {"this_property": ["Our DFT code, r²SCAN single point with electric field gradients (8 atoms, 3,564 k-points, spin-polarised): 1.9 min on 16 vCPUs (Intel Xeon).", "Our DFT code, r²SCAN single point with electric field gradients on a coarser k-mesh as a check (8 atoms, 1,764 k-points, spin-polarised): 89 s on 4 vCPUs (Intel Xeon).", "Our DFT code, r²SCAN single point (8 atoms, 784 k-points, spin-polarised): 74 s on 4 vCPUs (AMD EPYC).", "Together these used 42 vCPU-minutes."]}}